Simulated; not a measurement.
{"formula": "Pb2ZrTiO6", "space_group": "P4mm", "property": "second-order optical susceptibility", "method": {"name": "r²SCAN perturbation theory to third order, for the electrons at low frequency with the ions held", "program": "The DFT code, with our own scripts for the figures over directions", "known_error": "In our tests on 17 crystals with gaps over 1.5 eV in r²SCAN, a main entry was typically 15% from the one measured with infrared light and at worst 3 times it, in NaNO₂, and small entries were far rougher."}, "notes": ["The response has local fields but no excitons, and keeps r²SCAN's own gap, which is about 3.2 eV on its k-mesh, though a mesh can miss the band edges.", "d is half of χ⁽²⁾, in Voigt's notation with x, y and z along a, b and c. Symmetry, and Kleinman's at low frequency, gives the entries that aren't listed, and all change sign in the inverted crystal.", "A powder's d is Kurtz and Perry's root mean square over orientations, which ignores phase matching. The largest d is a size, without its sign.", "Where a cation has a lone pair, as Pb, Bi and Sn can, r²SCAN can greatly overstate the polar distortion, as it did in PbTiO₃ and Sn₂P₂S₆.", "The tests that give the known error had no compound of Pb.", "The values leave out spin–orbit coupling.", "The remaining notes are on the crystal's structure and ground state.", "The gap in r²SCAN is typically 20 to 30% too narrow, by our tests.", "With spin–orbit coupling a gap in r²SCAN is usually too narrow, so it needn't be nearer the real one than the gap without."], "values": {"powder_d_pm_per_V": 11.0, "largest_d_with_pump_and_harmonic_polarised_alike_pm_per_V": 12.9, "light_polarised_for_that_d": "at θ = 56° from z, at any φ", "d_pm_per_V": {"d31": -11.3, "d33": 0.42}, "refractive_indices_for_light_polarised": {"across c": 2.426, "along c": 2.358}, "miller_ratio_pm_per_V": 0.101}, "measured": ["Measured on PbZr0.5Ti0.5O3 (alloy, P4mm): refractive index 2.54 (film, ellipsometry at 633 nm)."], "structure": {"cell": {"a": 5.646, "c": 4.324}, "sites": [["Pb", "2c", 0.5, 0, 0], ["Zr", "1a", 0, 0, 0.4384], ["Ti", "1b", 0.5, 0.5, 0.4486], ["O", "1a", 0, 0, 0.8948], ["O", "1b", 0.5, 0.5, 0.8516], ["O", "4d", 0.2584, 0.2584, 0.3537]], "relaxed_in": "r²SCAN", "starting_structure": "a calculated one from the Materials Project"}, "ground_state": {"method": "r²SCAN", "program": "dft", "energy_above_hull_meV_per_atom": 21, "magnetic_order": "none"}, "notes_on_the_results": {"notes": ["Miller's ratio is the powder's d over the cube of the mean linear susceptibility. The run bounds its own numerical error at 0.01 pm/V in an entry of d."]}, "run_times": {"this_property": ["r²SCAN DFPT Raman tensors and χ⁽²⁾ with their ground state (10 atoms, 36 k-points, 175-point k-mesh for the density and further k-points of its own for the field's response): 34 s on 16 vCPUs (AMD EPYC)."]}}